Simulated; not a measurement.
{"formula": "K3CuF6", "space_group": "P-1", "property": "orbital make-up of the electronic states", "method": {"name": "r²SCAN, with Löwdin's projections of the states", "program": "our DFT code", "known_error": "In our tests on 61 crystals, our DFT code and VASP agreed within 0.05 eV on a centre and 1 point on a share nine times in ten, but another choice of orbitals often changes a share by 10 to 60% of itself, and typically moves a centre by 0.1 eV, or by 0.3 for an early metal's d and 0.7 for a metal's p."}, "notes": ["Our DFT code projects the states on free atoms' orbitals, made orthogonal by Löwdin's method, and our own script averages over energy, so counts and shares are approximate.", "A shell's centre is the mean energy of the middle 80% of its filled states, over all its element's atoms, and its marks are the means around their 10% and 90% points. Its count includes its share of the bonds, so a formally empty shell has one too.", "What a shell has below the lowest energy that is counted, as in the 2s bands of N, O and F, is left out, so its count can be short.", "Energies are from the valence-band top, and states are counted down to −12 eV, or −17 for K 3p. A shell may have gaps between its marks, so its centre is a mean and needn't be a level. Weight in a distant band can pull a mark far out, and the centre too.", "The shares of the highest filled and the lowest empty state are means over any states that are degenerate with them. Those within 0.3 eV can differ, since a flatter band nearby can outweigh that state.", "The rest of the states lies in shells that aren't named, such as most elements' outer s, or in no orbital, as between the atoms. Most metals' empty p shells aren't projected on, so their neighbours' counts and shares take in part of that weight.", "The remaining notes are on the crystal's structure and ground state.", "r²SCAN can choose the wrong magnetic order, or give one to a crystal that really has none."], "caution": "The crystal's structure or ground state is in some doubt; see the notes after the results.", "values": {"filled_shells": {"K 3p": {"electrons_per_atom": 6.0, "centre_eV": -10.06, "lower_mark_eV": -10.2, "upper_mark_eV": -9.8}, "Cu 3d": {"electrons_per_atom": 8.7, "centre_eV": -2.96, "lower_mark_eV": -5.0, "upper_mark_eV": -0.5}, "F 2p": {"electrons_per_atom": 5.7, "centre_eV": -1.59, "lower_mark_eV": -3.5, "upper_mark_eV": -0.6}}, "shares_within_0.3_eV_of_the_valence_band_top_percent": {"F 2p": 69, "Cu 3d": 28, "the rest": 3}, "shares_within_0.3_eV_of_the_conduction_band_bottom_percent": {"Cu 3d": 57, "F 2p": 40, "the rest": 3}, "shares_of_the_highest_filled_state_percent": {"F 2p": 70, "Cu 3d": 28, "the rest": 3}, "shares_of_the_lowest_empty_state_percent": {"Cu 3d": 57, "F 2p": 39, "the rest": 4}}, "structure": {"cell": {"a": 5.935, "b": 5.992, "c": 6.156, "alpha": 62, "beta": 61.7, "gamma": 60.52}, "sites": [["K", "1a", 0, 0, 0], ["K", "2i", 0.2481, 0.2493, 0.2679], ["Cu", "1h", 0.5, 0.5, 0.5], ["F", "2i", 0.2371, 0.3308, 0.6679], ["F", "2i", 0.2436, 0.7831, 0.6449], ["F", "2i", 0.3789, 0.6893, 0.2048]], "relaxed_in": "r²SCAN", "starting_structure": "a calculated one from the Alexandria database"}, "ground_state": {"method": "r²SCAN", "program": "our DFT code", "energy_above_hull_meV_per_atom": 0, "magnetic_order": "antiferromagnetic"}, "notes_on_the_results": {"notes": ["The highest energy at which K 3p holds most of the states is −9.75 eV, and the next band begins 4.55 eV above that.", "The remaining notes are on the crystal's structure and ground state.", "Without a U, the gap in r²SCAN of a compound with moments on an open d shell can be several times too narrow."]}, "run_times": {"this_property": ["Our DFT code, r²SCAN single point with density of states (20 atoms, 75 k-points, 726-point k-mesh for the density of states, spin-polarised): 84 s on 16 vCPUs (AMD EPYC)."]}}